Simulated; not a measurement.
{"fragment": "CH3CO", "formula": "C2H3O", "face": "Mo(111)", "about": "Part of a network of reactions for the thermal atomic layer deposition of Mo on itself. The slab was cut from the crystal at rev-vdW-DF2's lattice (a = 3.149 Å), and is 9.7 Å thick, with its lowest 50% of atoms held. In rev-vdW-DF2 its surface energy is 8% above that of the lowest face that was tried, (110). In rev-vdW-DF2's tests of this slab with Cl, CO and an adatom, a finer k-mesh than the energies' moved an energy of adsorption by up to 0.03 eV (1.5%), a wider cell (where the site was the same) by 0.010 eV (0.6%), and more held layers by 0.06 eV (3.7%), where the percentages are of those energies' mean size.", "method": "Plane-wave PAW DFT. rev-vdW-DF2 made the structures and vibrations, from starts that learned potentials proposed, and r²SCAN+rVV10, optB88-vdW and RPBE are single points on those structures. optB88-vdW is close kin to rev-vdW-DF2, so their agreement shows little, and RPBE has no dispersion, so it binds large fragments too weakly. A star marks what is adsorbed. Each fragment is alone in its cell on a clean face, where a film that grows is crowded and rough. Energies are electronic, with no zero-point energy unless they say so. The slab is Mo84, with its lowest 42 atoms held, in a cell of 1.20 nm² by 27.5 Å, with a dipole correction. Its k-mesh is 2×2 shifted for structures and 3×3 shifted for energies, which are extrapolated from a Gaussian smearing of 0.2 eV. Each energy had a search for lower electronic states. rev-vdW-DF2's also tested for a magnet, and the other methods have spin only where it found one. Free molecules and solids were relaxed in rev-vdW-DF2 too, in cells and meshes of their own, and each method has one cutoff for them and the slab. Atoms count as bonded within 1.22 times the sum of their covalent radii plus 0.1 Å, and hollows of different stacking aren't told apart. Wavenumbers are with the slab held still, so by the reduced mass the stretch of a bond to one of its atoms is too low, by up to about half where that atom is much the lighter.", "search": "The learned potential PET-MAD relaxed 112 starts, which were made by docking it at random sites. It then tried 64 changes to the lowest. Another learned potential relaxed 144 more starts. DFT relaxed 5 of the proposed structures.", "known_errors": ["Against 9 binding energies of H, O and small molecules on Ru, Rh and Ir, derived from measurements, the mean absolute error was 0.33 eV (29% of the mean size) in rev-vdW-DF2, 0.49 (43%) in r²SCAN+rVV10, 0.33 (29%) in optB88-vdW and 0.29 (25%) in RPBE. In rev-vdW-DF2, all of them were too strong. RPBE's error is mostly that of NH₃ and two alkanes, which it binds too weakly or not at all. In rev-vdW-DF2, 7 differences between them of over 0.2 eV (0.61 on average) were 25% off, and 100% had the right sign. So rev-vdW-DF2 missed our pass mark (0.2 eV and 25%, with differences under 50% off and 85% right in sign). Trends between faces are barely tested. No measured case had a halogen, a precursor or a large ligand, or was on Mo or a compound.", "A random 75 early fragments were searched again, about three times as hard and from another seed. In rev-vdW-DF2 that found a state over 0.1 eV lower (3% of a mean formation energy) in 6 of them, by at most 0.8 eV. The larger ones among them had had about 50 to 65 starts on PET-MAD, where later ones have 112."], "first_starts_that_became_something_else_on_PET-MAD": {"CH2CO* + H*": 1}, "formation_energy_eV": {"reaction": "2 CH4(g) + H2O(g) → CH3CO* + 3.5 H2(g)", "rev-vdW-DF2": 1.12, "r²SCAN+rVV10": 1.27, "optB88-vdW": 1.04, "RPBE": 2.06, "range": "1.02 eV, 74% of their mean size (0.23 eV without RPBE)", "signs": "agree"}, "in_rev-vdW-DF2": {"bonded": "C to 2 Mo; O to 2 Mo", "bonds_to_the_slab_Å": {"C5–Mo(s)": [2.12, 2.32], "O6–Mo(s)": [2.09, 2.29]}, "own_bonds_Å": {"C1–H2": 1.11, "C1–H3": 1.1, "C1–H4": 1.1, "C1–C5": 1.51, "C5–O6": 1.34}, "bader_charge_e": -0.93, "bader_charges_e": {"C1": 0.0, "H2": 0.0, "H3": 0.03, "H4": 0.0, "C5": 0.16, "O6": -1.13}, "work_function_eV": {"clean": 4.27, "with_it": 4.11}, "d_band_centre_of_the_bonded_atoms_when_clean_eV": -0.13, "largest_move_of_a_slab_atom_Å": 0.13, "wavenumbers_cm-1": "77 138 179 185 262 292 381 555 900 921 1057 1106 1325 1398 1404 2877 2948 2985", "poses_and_their_eV_above_it_on_the_structures_mesh": [["C to 2 Mo; O to 2 Mo", 0.0], ["C to 2 Mo; O to 1 Mo", 0.02], ["C to 2 Mo; O to 1 Mo", 0.07], ["C to 2 Mo; O to 1 Mo", 0.09]], "structure_Å": "C1 0.00 0.00 2.69; H2 -1.06 -0.30 2.80; H3 0.54 -0.35 3.59; H4 0.05 1.10 2.66; C5 0.61 -0.62 1.46; O6 0.43 -1.95 1.40; Mo(s) -0.19 -1.13 -0.66; Mo(s) 1.53 0.74 0.11; Mo(s) 0.72 -3.53 0.07"}, "run_times": ["a search for a fragment's poses with the learned potential PET-MAD (90 atoms): 393 s on 16 vCPUs (Intel Xeon).", "relaxations with a learned potential, and not DFT (90 atoms): 22 s on one shared H100.", "rev-vdW-DF2 relaxation of a slab, 6 runs (84 to 90 atoms): 71 to 693 s each on 16 vCPUs (AMD EPYC, Intel Xeon).", "rev-vdW-DF2 single point on a slab, with a search for lower electronic states, 4 runs (84 to 90 atoms): 73 to 1,710 s each on 16 vCPUs (AMD EPYC, Intel Xeon).", "r²SCAN+rVV10 single point on a slab, with a search for lower electronic states, 2 runs (84 to 90 atoms): 220 to 390 s each on 16 vCPUs (AMD EPYC, Intel Xeon).", "optB88-vdW single point on a slab, with a search for lower electronic states, 2 runs (84 to 90 atoms): 70 to 187 s each on 16 vCPUs (AMD EPYC, Intel Xeon).", "RPBE single point on a slab, with a search for lower electronic states, 2 runs (84 to 90 atoms): 75 to 80 s each on 16 vCPUs (AMD EPYC).", "rev-vdW-DF2 force constants of an adsorbate by finite differences in the DFT code (90 atoms): 1,754 s on 16 vCPUs (Intel Xeon)."]}